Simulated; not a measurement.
{"step": "HCOOH* → CHOH* + O*", "covered_by": "hfac*, 3 in the cell, or 1.7 a nm²", "abbreviations": {"hfac": "hexafluoroacetylacetonate, C5HO2F6"}, "face": "Rh(211)", "about": "Part of a network of reactions for the thermal atomic layer deposition of Rh on itself. The slab was cut from the crystal at rev-vdW-DF2's lattice (a = 3.811 Å), and is 8.4 Å thick, with its lowest 50% of atoms held. It has (111) terraces three atoms wide, between (100) steps. In rev-vdW-DF2's tests of this slab with Cl, CO and an adatom, a finer k-mesh than the energies' moved an energy of adsorption by up to 0.02 eV (1.3%), a wider cell (where the site was the same) by 0.006 eV (0.4%), and more held layers by 0.03 eV (1.7%), where the percentages are of those energies' mean size. The clean slab has no moment in rev-vdW-DF2, but r²SCAN+rVV10 has a magnetic state that is 2 meV an atom lower, which isn't used.", "method": "Plane-wave PAW DFT in our DFT code. rev-vdW-DF2 made the structures and vibrations, from starts that learned potentials proposed, and r²SCAN+rVV10, optB88-vdW and RPBE are single points on those structures. optB88-vdW is close kin to rev-vdW-DF2, so their agreement shows little. RPBE has no dispersion, so it binds large fragments too weakly, to the slab and to each other. A star marks what is adsorbed. Energies are electronic, with no zero-point energy unless they say so. PET-MAD ran with D3 dispersion. The slab is Rh120, with its lowest 60 atoms held, in a cell of 1.78 nm² by 27.5 Å, with a dipole correction. Its k-mesh is 2×2 shifted for structures and 2×2 shifted for energies, which are extrapolated from a Gaussian smearing of 0.2 eV. Each energy had a search for lower electronic states. rev-vdW-DF2's also tested for a magnet, and the other methods have spin only where it found one. In a bond or a structure the slab's atoms are marked (s) and the layer's (l), and z is from the slab's highest atom under the layer alone. Atoms count as bonded within 1.22 times the sum of their covalent radii plus 0.1 Å, and hollows of different stacking aren't told apart. Wavenumbers are with the slab held still, so by the reduced mass the stretch of a bond to one of its atoms is too low, by up to about half where that atom is much the lighter. The layer is held still too, so the stretch of a heavy atom's bond to one of its light atoms can be several times too low. The layer's copies are spectators, and whatever the equation names is added to them. Every structure has that same count, which stay whole on the slab but are arranged anew, and its energy is taken against the layer alone, as its own search arranged it, which needn't be the lowest way. What is added can squeeze the spectators into the rest of a small cell, which can cost more than on a wide face at this coverage. Only a metal atom that is added, bare or in a complex, may bond to spectators, and not if one of its ligands is their like. Any other bond to one counts as another species, and so as another step. Whether such a layer would form, or last at a process's temperature, isn't tested here. Each reactant and product is at its lowest found, in a cell of its own with the whole layer.", "the_layer_alone_in_rev-vdW-DF2": {"copies_by_their_bonds": {"C to 1 Rh (×2); O to 1 Rh (×2)": 3}}, "search": "The learned potential PET-MAD began 18 scans and 40 guesses with the bonds half made, tried tops in 64 further arrangements of the spectators, and refined the lowest. DFT tried 2 of its lowest paths, and a lower one may exist. Moves between sites, of the spectators too, are taken to be faster than the step.", "known_errors": ["Against 15 barriers of small molecules on Ru, Rh, Ir and NiAl, derived from measurements (three are those of functionals that match molecular beams, one of them RPBE), the mean absolute error was 0.41 eV (46% of the mean size) in rev-vdW-DF2, 0.50 (55%) in r²SCAN+rVV10, 0.35 (39%) in optB88-vdW and 0.16 (18%) in RPBE. On average rev-vdW-DF2 put the 7 from the gas 0.56 eV (77%) too low, the 5 splittings on the surface 0.29 eV (31%) too low and the 3 recombinations 0.28 eV (22%) too high. In rev-vdW-DF2, 29 differences between them of over 0.2 eV (0.87 on average) were 58% off, and 86% had the right sign. So rev-vdW-DF2 missed our pass mark (0.2 eV and 25%, with differences under 50% off and 85% right in sign). RPBE met it. Trends between faces are barely tested. No measured case had a halogen, a precursor or a large ligand, or was on Mo or a silicide.", "That check is of clean faces. Among spectators only two values were checked, water's binding among O on Ru and CO's barrier to burning among O on Rh (with 0.44 of a layer, against the measured 0.5), and the mean absolute error was 0.18 eV (20% of the mean size) in rev-vdW-DF2, 0.33 (37%) in r²SCAN+rVV10, 0.18 (21%) in optB88-vdW and 0.27 (30%) in RPBE. These are too few for a pass.", "A lower arrangement may exist. A fragment that is no step's reactant has seldom had such a start.", "Of 161 random states and tops on covered faces, a search twice as long from another seed found one lower by over 0.1 eV for 29 (18%), by 1.12 eV at most, and only a higher one for 25. It found one for 1 of the 2 that had none.", "In 14 random cases with no spin in the narrower cells, VASP's r²SCAN+rVV10 gave the saddles' heights over their two ends within 0.008 eV of this program's on average (1.0% of their mean size), and 0.04 eV at worst."], "outcome": "The top is a saddle that was converged on DFT's forces, with a negative curvature along its mode. DFT relaxations from its two sides gave the structures before and after it. Those could stop at 0.05 eV/Å, so either may be a shelf and no true minimum.", "top_above_the_reactants_eV": {"covered": {"rev-vdW-DF2": 1.11, "r²SCAN+rVV10": 1.2, "optB88-vdW": 1.16, "RPBE": 1.31, "range": "0.20 eV, 17% of their mean size (0.09 eV without RPBE)"}, "clean": {"rev-vdW-DF2": 0.9, "r²SCAN+rVV10": 0.94, "optB88-vdW": 0.9, "RPBE": 1.15}}, "top_above_the_free_molecule_eV": {"covered": {"rev-vdW-DF2": -0.02, "r²SCAN+rVV10": -0.17, "optB88-vdW": -0.07, "RPBE": 0.99, "range": "1.16 eV, 371% of their mean size (0.15 eV without RPBE)", "signs": "differ, but only by RPBE's"}, "clean": {"rev-vdW-DF2": -0.1, "r²SCAN+rVV10": -0.26, "optB88-vdW": -0.12, "RPBE": 0.77}}, "top_above_the_products_eV": {"covered": {"rev-vdW-DF2": 1.0, "r²SCAN+rVV10": 1.04, "optB88-vdW": 0.99, "RPBE": 1.17, "range": "0.18 eV, 17% of their mean size (0.05 eV without RPBE)"}, "clean": {"rev-vdW-DF2": 1.02, "r²SCAN+rVV10": 1.09, "optB88-vdW": 1.0, "RPBE": 1.13}}, "reaction_energy_eV": {"covered": {"rev-vdW-DF2": 0.12, "r²SCAN+rVV10": 0.16, "optB88-vdW": 0.17, "RPBE": 0.14, "range": "0.05 eV, 34% of their mean size (0.05 eV without RPBE)", "signs": "agree"}, "clean": {"rev-vdW-DF2": -0.13, "r²SCAN+rVV10": -0.15, "optB88-vdW": -0.1, "RPBE": 0.02}}, "rise_of_the_top_from_the_clean_face_eV": {"rev-vdW-DF2": 0.08, "r²SCAN+rVV10": 0.09, "optB88-vdW": 0.05, "RPBE": 0.22, "range": "0.17 eV, 155% of their mean size (0.04 eV without RPBE)", "signs": "agree"}, "rates": {"about": "By transition-state theory, at kT/h over the highest in free energy of the top and the two sides, with no tunnelling, diffusion or count of equivalent paths. Where two fragments meet, a constant is per site, and is to be multiplied by both coverages. The adsorbate's atoms vibrate harmonically on a rigid slab, with imaginary modes and those under 50 cm⁻¹ raised to that, which understates the entropy of what is loosely bound. They leave out the layer's own vibrations and the entropy of its arrangements.", "°C": [200, 300, 400], "forward": {"rev-vdW-DF2_zero_point_change_to_the_top_eV": -0.07, "rev-vdW-DF2_prefactor_over_the_top_at_300_°C_per_s": "7.3e+11", "log10_rate_constant_per_s": {"rev-vdW-DF2": [0.7, 2.7, 4.1], "r²SCAN+rVV10": [-0.2, 2.0, 3.5], "optB88-vdW": [0.2, 2.3, 3.7], "RPBE": [-1.4, 1.0, 2.6], "range": [2.1, 1.7, 1.5], "range_without_RPBE": [0.9, 0.7, 0.6]}}, "backward": {"rev-vdW-DF2_zero_point_change_to_the_top_eV": 0.01, "rev-vdW-DF2_prefactor_over_the_top_at_300_°C_per_s": "1.3e+12", "log10_rate_constant_per_s": {"rev-vdW-DF2": [1.5, 3.3, 4.6], "r²SCAN+rVV10": [1.0, 3.0, 4.3], "optB88-vdW": [1.5, 3.4, 4.7], "RPBE": [-0.4, 1.8, 3.3], "range": [1.9, 1.6, 1.4], "range_without_RPBE": [0.5, 0.4, 0.4]}}, "from_the_gas": {"about": "Of an ideal gas that is trapped at every collision, and then either leaves or takes this step, on 15 sites a nm². It assumes a free way to where the path begins, which may be a ready hole in the layer, so the real chance may be orders of magnitude lower.", "collisions_per_site_and_s_at_10_Pa": [12000.0, 11000.0, 10000.0], "log10_chance_per_collision_if_the_way_in_is_free": {"rev-vdW-DF2": [-4.7, -4.6, -4.5], "r²SCAN+rVV10": [-3.0, -3.3, -3.4], "optB88-vdW": [-4.1, -4.1, -4.1], "RPBE": [-15.3, -13.4, -12.1], "range": [12.3, 10.1, 8.7], "range_without_RPBE": [1.7, 1.3, 1.1]}}}, "in_rev-vdW-DF2": {"apart": {"HCOOH*": "O to 1 Rh", "CHOH*": "C to 2 Rh", "O*": "O to 2 Rh"}, "along_the_path": {"before": {"eV_against_the_top_on_the_structures_mesh": -0.67, "parting_O1–C2_Å": 1.36, "bonded": "O to 2 Rh; C to 1 Rh"}, "top": {"eV_against_the_top_on_the_structures_mesh": 0.0, "parting_O1–C2_Å": 2.0, "bonded": "O to 2 Rh; C to 1 Rh"}, "after": {"eV_against_the_top_on_the_structures_mesh": -0.38, "parting_O1–C2_Å": 3.03, "bonded": "O to 2 Rh; C to 1 Rh"}}, "at_the_top": {"bonds_to_the_slab_Å": {"O1–Rh(s)": [1.95, 1.96], "C2–Rh(s)": [1.97]}, "own_bonds_Å": {"C2–H3": 1.09, "C2–O4": 1.31, "O4–H5": 0.99}, "bader_charge_e": -0.46, "bader_charges_e": {"O1": -0.72, "C2": 0.66, "H3": 0.12, "O4": -1.07, "H5": 0.55}, "work_function_eV": {"the_layer_alone": 5.8, "with_it": 5.83}, "wavenumbers_cm-1": "354i 127 134 259 298 392 486 519 569 957 1137 1254 1335 3050 3256", "to_the_nearest_spectators_Å": ["H3–F(l) 2.34", "O4–F(l) 3.08", "H3–F(l) 3.74"], "structure_Å": "O1 0.00 0.00 1.36; C2 -1.97 -0.33 1.30; H3 -1.83 -1.25 1.89; O4 -2.52 0.61 2.03; H5 -2.74 1.40 1.46; Rh(s) 0.02 1.37 -0.03; Rh(s) 0.53 -1.27 -0.02; Rh(s) -1.95 -0.39 -0.67; F(l) -3.09 -3.22 2.05; F(l) -5.09 2.25 2.53; F(l) -0.85 -4.18 3.98"}}, "notes": ["Some of the clean face's values are from a cell of another width."], "doubts": ["The barrier to getting through the layer from the gas has no estimate here, and may be what limits this step.", "Some of these results are doubtful; see the notes after them."], "notes_on_the_results": {"doubts": ["In rev-vdW-DF2 1 of 5 starts of CHOH* on the clean face didn't stay as they were. The lowest of those became COH* + H*, 0.42 eV below the given state, which may be short-lived."]}, "run_times": ["a search for a fragment's layers with the learned potential PET-MAD (218 atoms): 7,872 s on 16 vCPUs (AMD EPYC).", "anneals by molecular dynamics, and relaxations with a learned potential, and not DFT (162 atoms): 142 s on one shared H100.", "relaxations with a learned potential, and not DFT (162 atoms): 3 s on one shared H100.", "rev-vdW-DF2 relaxation of a slab in our DFT code, 5 runs (162 atoms): 321 to 812 s each on 16 vCPUs (AMD EPYC).", "rev-vdW-DF2 single point on a slab in our DFT code, with a search for lower electronic states, 3 runs (162 to 167 atoms): 86 to 3,813 s each on 16 vCPUs (AMD EPYC, Intel Xeon).", "a search for a fragment's poses with the learned potential PET-MAD (125 atoms): 779 s on 16 vCPUs (AMD EPYC).", "a search for a step's saddles with the learned potential PET-MAD, 2 runs (125 to 167 atoms): 876 to 3,848 s each on 16 vCPUs (AMD EPYC).", "a search for a fragment's poses among spectators with the learned potential PET-MAD (167 atoms): 877 s on 16 vCPUs (AMD EPYC).", "rev-vdW-DF2 search for a saddle and its ends in our DFT code, with the learned potential PET-MAD choosing the steps (167 atoms): 4,042 s on 16 vCPUs (AMD EPYC).", "r²SCAN+rVV10 single point on a slab in our DFT code, with a search for lower electronic states, 2 runs (162 to 167 atoms): 369 to 538 s each on 16 vCPUs (AMD EPYC).", "optB88-vdW single point on a slab in our DFT code, with a search for lower electronic states, 2 runs (162 to 167 atoms): 129 to 151 s each on 16 vCPUs (AMD EPYC).", "RPBE single point on a slab in our DFT code, with a search for lower electronic states, 2 runs (162 to 167 atoms): 92 to 96 s each on 16 vCPUs (AMD EPYC).", "rev-vdW-DF2 force constants of an adsorbate by finite differences in our DFT code (167 atoms): 3,979 s on 16 vCPUs (Intel Xeon)."]}